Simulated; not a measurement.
{"formula": "Pb4Zr3TiO12", "space_group": "P1", "property": "Bader charges", "method": {"name": "r²SCAN, with Bader's analysis of the density", "program": "our DFT code", "known_error": "In our tests on over 100 crystals, our DFT code's and VASP's mean charges of an element differed by 0.01 e in the median, and by about 0.3 e at most, in perchlorates, where our DFT code's match a calculation with all the electrons."}, "notes": ["Sites are numbered by element in the order of the structure's list, and are given only where an element's atoms differ by 0.05 e or more.", "A Bader charge is not an oxidation state: in a salt it's usually smaller, and in an alloy it also counts how the atoms share the space.", "Our own script averages the atoms' charges, and gives any maximum of the density on a bond between two like atoms of a non-metal or metalloid to those atoms.", "The values leave out spin–orbit coupling.", "The remaining notes are on the crystal's structure and ground state.", "In a wide-gap oxide of Ti, V, Nb, Ta, Mo or W, the gap in r²SCAN is typically 0 to 15% below the measured edge of absorption, by our tests.", "With spin–orbit coupling a gap in r²SCAN is usually too narrow, so it needn't be nearer the real one than the gap without."], "structure": {"cell": {"a": 5.81, "b": 5.876, "c": 10.075, "alpha": 73.4, "beta": 90.15, "gamma": 60.12}, "sites": [["Pb", "1a", 0, 0, 0], ["Pb", "1a", 0.2376, 0.5019, 0.7444], ["Pb", "1a", 0.4798, 0.0087, 0.476], ["Pb", "1a", 0.7277, 0.5178, 0.2364], ["Zr", "1a", 0.1369, 0.6946, 0.3721], ["Zr", "1a", 0.6442, 0.6903, 0.8777], ["Zr", "1a", 0.892, 0.1885, 0.6255], ["Ti", "1a", 0.3901, 0.1994, 0.1219], ["O", "1a", 0.0122, 0.8871, 0.5159], ["O", "1a", 0.0321, 0.3847, 0.0228], ["O", "1a", 0.0361, 0.3901, 0.4848], ["O", "1a", 0.2971, 0.8864, 0.7402], ["O", "1a", 0.3059, 0.9024, 0.2602], ["O", "1a", 0.3111, 0.3876, 0.2541], ["O", "1a", 0.5038, 0.9061, 0.0148], ["O", "1a", 0.5144, 0.39, 0.5116], ["O", "1a", 0.5263, 0.3901, -0.0004], ["O", "1a", 0.7748, 0.9036, 0.2382], ["O", "1a", 0.8227, 0.8853, 0.7706], ["O", "1a", 0.82, 0.3858, 0.7708]], "relaxed_in": "r²SCAN", "starting_structure": "a calculated one from the Materials Project"}, "values": {"mean_charges_e": {"Pb": 1.39, "Zr": 2.65, "Ti": 2.34, "O": -1.32}, "charges_of_unlike_sites_e": {"O1": -1.34, "O2": -1.28, "O3": -1.35, "O4": -1.34, "O5": -1.32, "O6": -1.28, "O7": -1.32, "O8": -1.35, "O9": -1.27, "O10": -1.32, "O11": -1.33, "O12": -1.35}, "mean_basin_volumes_Å3": {"Pb": 20.8, "Zr": 10.1, "Ti": 7.1, "O": 13.4}}, "ground_state": {"method": "r²SCAN", "program": "our DFT code", "energy_above_hull_meV_per_atom": 35, "magnetic_order": "none"}, "run_times": {"this_property": ["Our DFT code, r²SCAN single point with Bader charges (20 atoms, 168 k-points): 21 s on 16 vCPUs (AMD EPYC)."]}}